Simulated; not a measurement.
{"material": "In(101) on LaScO₃(100) (orthorhombic perovskite structure)", "family": "metal films on oxides and halides", "design": {"metal": "In(101)", "substrate": "LaScO3(100)"}, "interface": "In(101) on LaScO₃(100) (orthorhombic perovskite structure)", "metal_structure": "body-centred tetragonal", "model": "A clean film on a clean face, at 0 K. It is strained to a common cell with at least six of its atoms to a layer, and never to a smaller one or a multiple of that, even where the two lattices match, so it usually meets the face at many different sites. The work of adhesion is the work to part them, or twice the metal's surface energy if that is less. The contact angle follows from it by the Young–Dupré equation.", "method": "r²SCAN+rVV10 with PAW at 450 eV, in the DFT code. The learned potential PET-MAD searched for the face's reconstruction and the film's placing, and DFT relaxed the lowest that it found, with the ceramic's lower half held and the film's outer layers rigid. There is no dipole correction. Each material's crystal and surface energy, and an insulator's band edges, were calculated once beforehand, and aren't among this design's timed runs.", "check_against_measurements": {"summary": "The work of adhesion was compared with published wetting, mostly read at second hand (Harding 1970, Ogino 1973, Li 1992, Gladkikh 2015, and others). Nearly all is of liquid drops, whose works were divided by 0.78, the median ratio of the liquids' measured tensions to the calculated surface energies. On 46 pairs, changes were 0.73 J/m² off, against 0.84 for predicting none, but changes of substrate alone were no better than predicting none, and Fe, Co and Ni on silica came out about 1 J/m² too low. So the least change is supported only for a change of metal. A single contact angle, fitted to all pairs, does better, at 0.60. Pairs that reacted in the laboratory were left out, though some are allowed here, such as Ti on MgO. The angle was not scored, and the height and the barrier are unchecked. Three pairs that were found later, on Y₂O₃ and BaTiO₃, were missed by 0.4 to 0.6 J/m², and leave those figures nearly as they are. Only 16 of the listed crystals were compared, so the rest are unchecked, as are films of Sb, Bi and compounds.", "properties": {"work of adhesion": {"bar": "missed, with an error in a change of 0.73 J/m² where at most 0.45 was allowed, and 73% of signs right where 80% were needed", "least_change_taken_as_resolved": "0.8 J/m²"}}, "failed": {"a work of adhesion's change between two substrates": "an error in a change of 0.68 J/m², against a bar of 0.45 and 0.60 for predicting no change"}}, "work_of_adhesion_J_per_m2": 0.83, "work_to_part_J_per_m2": 0.83, "work_to_part_before_sides_relax_J_per_m2": 1.04, "work_to_part_by_PET_MAD_J_per_m2": 0.55, "contact_angle_degrees": 52, "metal_surface_energy_J_per_m2": 0.52, "ceramic_surface_energy_mean_of_both_faces_J_per_m2": 1.45, "first_layer_above_highest_ceramic_atom_angstrom": 2.29, "first_layer_to_nearest_ceramic_atom": {"In–O": {"least_angstrom": 2.25, "mean_angstrom": 3.04}, "In–La": {"least_angstrom": 3.55, "mean_angstrom": 3.76}, "In–Sc": {"least_angstrom": 3.48, "mean_angstrom": 3.8}}, "in_the_top_angstrom_of_a_cell_of_the_bare_face": "4 O, 1 La and 2 Sc", "area_angstrom2": 91.4, "film_principal_strains": [0.0001, -0.0374], "angle_as_laid_between_film_shortest_in_plane_bond_and_face_shortest_repeat_degrees": 90.0, "k_mesh": [5, 2, 1], "electron_barrier_with_HSE06_edges_eV": 2.12, "ceramic_HSE06_gap_on_its_mesh_eV": 5.86, "barrier_range_over_the_middle_atoms_eV": 0.2, "barrier_definition": "The bulk's HSE06 conduction edge, lined up on the electrostatic potential at the slab's middle atoms, less the slab's r²SCAN+rVV10 Fermi level. The range is the span of those atoms' line-ups. That span is between single sites of a thin, relaxed slab, and isn't the mean's error. In 173 test designs the innermost atoms alone moved the mean by at most about 0.25 eV.", "bulk_HSE06_and_r2SCAN_edges_seconds_on_16_CPUs": 309, "crystals": ["LaScO₃ is indexed in Pnma, with a = 5.776 Å, b = 8.071 Å, c = 5.665 Å, as DFT relaxed it. It started from the Crystallography Open Database's entry 1532823, which PET-MAD relaxed first."], "structure_relaxed_by_PET_MAD": {"cell_angstrom": [[0.0, 5.665, 0.0], [-16.143, 0.0, 0.0], [0.0, 0.0, 32.336]], "elements": ["O", "O", "O", "O", "La", "La", "O", "O", "Sc", "Sc", "Sc", "Sc", "O", "O", "La", "La", "O", "O", "O", "O", "O", "O", "O", "O", "La", "La", "O", "O", "Sc", "Sc", "Sc", "Sc", "O", "O", "La", "La", "O", "O", "O", "O", "O", "O", "O", "O", "La", "La", "O", "O", "Sc", "Sc", "Sc", "Sc", "O", "O", "La", "La", "O", "O", "O", "O", "O", "O", "O", "O", "La", "La", "O", "O", "Sc", "Sc", "Sc", "Sc", "O", "O", "La", "La", "O", "O", "O", "O", "In", "In", "In", "In", "In", "In", "In", "In", "In", "In", "In", "In", "In", "In", "In", "In", "In", "In", "In", "In", "In", "In", "In", "In", "In", "In", "In", "In", "In", "In", "In", "In", "In", "In", "In", "In", "In", "In", "In", "In"], "positions_angstrom": [[-4.155, 0.891, 5.501], [-12.227, 0.891, 5.501], [-7.952, 0.891, 5.5], [-16.024, 0.891, 5.5], [-2.018, 0.109, 6.211], [-10.09, 0.109, 6.211], [-6.054, 3.338, 6.114], [-14.126, 3.338, 6.114], [-16.042, 2.668, 6.434], [-7.97, 2.668, 6.434], [-4.138, 2.668, 6.433], [-12.209, 2.668, 6.433], [-2.018, 2.457, 6.499], [-10.09, 2.457, 6.499], [-6.055, 5.635, 6.536], [-14.126, 5.635, 6.536], [-3.653, 4.466, 7.526], [-11.725, 4.466, 7.526], [-0.382, 4.466, 7.526], [-8.454, 4.466, 7.526], [-4.447, 1.719, 8.154], [-12.518, 1.719, 8.154], [-7.659, 1.718, 8.153], [-15.73, 1.718, 8.153], [-2.019, 2.933, 8.971], [-10.09, 2.933, 8.971], [-6.054, 5.099, 9.076], [-14.125, 5.099, 9.076], [-16.12, 5.636, 9.234], [-8.049, 5.636, 9.234], [-4.059, 5.636, 9.233], [-12.13, 5.636, 9.233], [-2.018, 0.529, 9.326], [-10.09, 0.529, 9.326], [-6.054, 2.774, 9.602], [-14.125, 2.774, 9.602], [-3.618, 3.99, 10.446], [-11.69, 3.99, 10.446], [-0.418, 3.99, 10.446], [-8.489, 3.99, 10.446], [-4.424, 1.144, 11.026], [-12.497, 1.156, 10.984], [-7.678, 1.142, 11.027], [-15.752, 1.156, 10.986], [-2.035, 5.619, 11.821], [-10.07, 5.617, 11.821], [-6.054, 3.38, 12.014], [-14.124, 3.351, 12.077], [-0.036, 2.824, 12.158], [-8.068, 2.832, 12.196], [-4.039, 2.834, 12.196], [-12.072, 2.822, 12.158], [-2.035, 2.283, 12.38], [-10.073, 2.281, 12.38], [-6.05, 0.083, 12.467], [-14.126, 0.086, 12.389], [-3.641, 4.588, 13.3], [-11.672, 4.545, 13.301], [-0.43, 4.545, 13.301], [-8.471, 4.581, 13.305], [-4.454, 1.724, 13.996], [-12.481, 1.671, 13.897], [-7.65, 1.72, 13.996], [-15.769, 1.673, 13.899], [-2.0, 2.825, 14.822], [-10.104, 2.825, 14.82], [-6.053, 5.164, 14.898], [-14.123, 5.232, 14.772], [-0.066, 5.586, 14.986], [-8.155, 5.587, 15.027], [-3.95, 5.588, 15.028], [-12.038, 5.586, 14.984], [-1.999, 0.538, 15.226], [-10.105, 0.538, 15.228], [-6.053, 2.892, 15.432], [-14.124, 2.922, 15.139], [-3.746, 3.824, 16.047], [-11.983, 3.79, 15.983], [-0.118, 3.79, 15.983], [-8.35, 3.818, 16.048], [-7.585, 6.752, 18.303], [-6.037, 9.621, 18.909], [-10.755, 6.713, 18.456], [-8.994, 9.583, 18.189], [-14.122, 6.693, 18.141], [-12.255, 9.554, 18.174], [-17.476, 6.735, 18.451], [-15.978, 9.572, 18.176], [-4.504, 6.769, 18.289], [-19.229, 9.609, 18.186], [-6.052, 3.999, 21.728], [-4.405, 6.767, 21.286], [-9.32, 3.882, 21.358], [-7.684, 6.779, 21.298], [-12.541, 3.78, 21.302], [-10.926, 6.66, 21.459], [-15.706, 3.767, 21.308], [-14.115, 6.585, 21.127], [-18.924, 3.865, 21.365], [-17.308, 6.636, 21.452], [-6.051, 6.199, 24.137], [-4.436, 9.031, 24.137], [-9.279, 6.199, 24.137], [-7.665, 9.031, 24.137], [-12.508, 6.199, 24.137], [-10.894, 9.031, 24.137], [-15.736, 6.199, 24.137], [-14.122, 9.031, 24.137], [-18.965, 6.199, 24.137], [-17.351, 9.031, 24.137], [-7.665, 5.071, 26.836], [-6.051, 7.904, 26.836], [-10.894, 5.071, 26.836], [-9.279, 7.904, 26.836], [-14.122, 5.071, 26.836], [-12.508, 7.904, 26.836], [-17.351, 5.071, 26.836], [-15.736, 7.904, 26.836], [-4.436, 5.071, 26.836], [-18.965, 7.904, 26.836]]}, "structure_relaxed_by_DFT": {"cell_angstrom": [[0.0, 5.665, 0.0], [-16.143, 0.0, 0.0], [0.0, 0.0, 32.336]], "elements": ["O", "O", "O", "O", "La", "La", "O", "O", "Sc", "Sc", "Sc", "Sc", "O", "O", "La", "La", "O", "O", "O", "O", "O", "O", "O", "O", "La", "La", "O", "O", "Sc", "Sc", "Sc", "Sc", "O", "O", "La", "La", "O", "O", "O", "O", "O", "O", "O", "O", "La", "La", "O", "O", "Sc", "Sc", "Sc", "Sc", "O", "O", "La", "La", "O", "O", "O", "O", "O", "O", "O", "O", "La", "La", "O", "O", "Sc", "Sc", "Sc", "Sc", "O", "O", "La", "La", "O", "O", "O", "O", "In", "In", "In", "In", "In", "In", "In", "In", "In", "In", "In", "In", "In", "In", "In", "In", "In", "In", "In", "In", "In", "In", "In", "In", "In", "In", "In", "In", "In", "In", "In", "In", "In", "In", "In", "In", "In", "In", "In", "In"], "positions_angstrom": [[-4.155, 0.891, 5.501], [-12.227, 0.891, 5.501], [-7.952, 0.891, 5.5], [-16.024, 0.891, 5.5], [-2.018, 0.109, 6.211], [-10.09, 0.109, 6.211], [-6.054, 3.338, 6.114], [-14.126, 3.338, 6.114], [-16.042, 2.668, 6.434], [-7.97, 2.668, 6.434], [-4.138, 2.668, 6.433], [-12.209, 2.668, 6.433], [-2.018, 2.457, 6.499], [-10.09, 2.457, 6.499], [-6.055, 5.635, 6.536], [-14.126, 5.635, 6.536], [-3.653, 4.466, 7.526], [-11.725, 4.466, 7.526], [-0.382, 4.466, 7.526], [-8.454, 4.466, 7.526], [-4.447, 1.719, 8.154], [-12.518, 1.719, 8.154], [-7.659, 1.718, 8.153], [-15.73, 1.718, 8.153], [-2.019, 2.933, 8.971], [-10.09, 2.933, 8.971], [-6.054, 5.099, 9.076], [-14.125, 5.099, 9.076], [-16.12, 5.636, 9.234], [-8.049, 5.636, 9.234], [-4.059, 5.636, 9.233], [-12.13, 5.636, 9.233], [-2.018, 0.529, 9.326], [-10.09, 0.529, 9.326], [-6.054, 2.774, 9.602], [-14.125, 2.774, 9.602], [-3.618, 3.99, 10.446], [-11.69, 3.99, 10.446], [-0.418, 3.99, 10.446], [-8.489, 3.99, 10.446], [-4.43, 1.146, 11.004], [-12.498, 1.153, 10.973], [-7.679, 1.146, 11.003], [-15.753, 1.154, 10.973], [-2.034, 5.616, 11.841], [-10.074, 5.616, 11.841], [-6.054, 3.372, 12.014], [-14.125, 3.343, 12.054], [-0.03, 2.817, 12.159], [-8.07, 2.827, 12.193], [-4.039, 2.826, 12.193], [-12.078, 2.817, 12.159], [-2.032, 2.292, 12.34], [-10.076, 2.292, 12.34], [-6.054, 0.078, 12.458], [-14.125, 0.07, 12.389], [-3.648, 4.568, 13.287], [-11.702, 4.542, 13.278], [-0.406, 4.542, 13.278], [-8.46, 4.569, 13.287], [-4.447, 1.709, 13.962], [-12.472, 1.677, 13.889], [-7.661, 1.709, 13.962], [-15.778, 1.677, 13.888], [-2.001, 2.828, 14.805], [-10.107, 2.828, 14.805], [-6.054, 5.179, 14.86], [-14.125, 5.244, 14.756], [-0.065, 5.584, 14.973], [-8.15, 5.587, 15.018], [-3.958, 5.587, 15.018], [-12.043, 5.584, 14.974], [-2.005, 0.523, 15.141], [-10.104, 0.523, 15.142], [-6.054, 2.899, 15.382], [-14.125, 2.924, 15.144], [-3.763, 3.827, 16.02], [-11.974, 3.804, 15.965], [-0.133, 3.804, 15.965], [-8.344, 3.827, 16.02], [-7.571, 6.724, 18.256], [-6.054, 9.599, 18.885], [-10.767, 6.677, 18.433], [-9.025, 9.548, 18.184], [-14.122, 6.641, 18.108], [-12.307, 9.499, 18.188], [-17.478, 6.679, 18.434], [-15.941, 9.5, 18.188], [-4.531, 6.724, 18.255], [-19.224, 9.548, 18.184], [-6.047, 3.973, 21.711], [-4.401, 6.773, 21.227], [-9.325, 3.92, 21.34], [-7.694, 6.772, 21.227], [-12.543, 3.858, 21.318], [-10.934, 6.73, 21.419], [-15.696, 3.859, 21.317], [-14.12, 6.661, 21.06], [-18.913, 3.921, 21.339], [-17.305, 6.732, 21.419], [-6.05, 6.152, 24.15], [-4.436, 8.984, 24.15], [-9.278, 6.152, 24.15], [-7.664, 8.984, 24.15], [-12.507, 6.152, 24.15], [-10.893, 8.984, 24.15], [-15.735, 6.152, 24.15], [-14.121, 8.984, 24.15], [-18.964, 6.152, 24.15], [-17.35, 8.984, 24.15], [-7.664, 5.024, 26.85], [-6.05, 7.856, 26.85], [-10.893, 5.024, 26.85], [-9.278, 7.856, 26.85], [-14.121, 5.024, 26.85], [-12.507, 7.856, 26.85], [-17.35, 5.024, 26.85], [-15.736, 7.856, 26.85], [-4.436, 5.024, 26.85], [-18.964, 7.856, 26.85]]}, "run_times": ["search of a film's placings with PET-MAD (120 atoms): 107 s on 16 vCPUs (AMD EPYC).", "r²SCAN+rVV10 relaxation of a slab, 5 runs (40 to 120 atoms): 35 to 378 s each on 16 vCPUs (AMD EPYC, Intel Xeon).", "r²SCAN+rVV10 levels of a slab (120 atoms): 101 s on 16 vCPUs (AMD EPYC)."]}